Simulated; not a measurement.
{"formula": "ZnGa8", "space_group": "I4/mmm", "property": "relaxed structure and formation energy", "method": {"name": "r²SCAN", "program": "dft", "known_error": "On alloys and other crystals with few anions or none in our tests, it missed measured formation enthalpies by 0.05 eV per atom and volumes by 1.5% on average. Its competing phases and elements may have used any of our builds. Put on one zero, their energies agreed within 0.13 meV per atom in nine of ten, but about one magnetic run in fifty ended in another state."}, "notes": ["The hull is built from a list of measured and predicted phases of these elements, in the same method. Most of those were relaxed by a learned potential and then loosely by DFT, which in a few left the potential's cell as it was.", "The states at the Fermi level are averaged over about 0.1 eV.", "A label such as Ga1 counts that element's sites, in the structure's order.", "The formation energy is relative to hcp Zn and α-Ga."], "caution": "Some of these results are doubtful; see the notes after them.", "structure": {"cell": {"a": 10.981, "c": 2.665}, "sites": [["Zn", "2a", 0, 0, 0], ["Ga", "8h", 0.3365, 0.3365, 0], ["Ga", "8i", 0.3314, 0, 0]], "relaxed_in": "r²SCAN", "before_relaxation": {"source": "a calculated one from the Alexandria database", "space_group": "I4/mmm", "cell": {"a": 10.191, "c": 3.233}, "sites": [["Zn", "2a", 0, 0, 0], ["Ga", "8h", 0.3363, 0.3363, 0], ["Ga", "8i", 0.3319, 0, 0]]}}, "values": {"formation_energy_eV_per_atom": 0.149, "energy_above_hull_meV_per_atom": 149, "cohesive_energy_eV_per_atom": 2.54, "band_gap_eV": 0.0, "states_at_fermi_level_per_eV_per_atom": 0.37, "unenhanced_sommerfeld_coefficient_mJ_per_K2_per_mol_of_atoms": 0.86, "density_g_per_cm3": 6.44, "volume_Å3_per_atom": 17.86, "magnetic_order": "none", "dimensions_of_bonding": 3, "is_polar": false, "nearest_neighbours_Å": {"Ga–Ga": 2.67, "Zn–Zn": 2.67}, "neighbours": {"Zn": "2 Zn at 2.67 Å and 8 Ga at 2.87 Å", "Ga1": "8 Ga (2 at 2.67, 4 at 2.90 and 2 at 3.00 Å) and 2 Zn at 2.87 Å", "Ga2": "10 Ga (2 at 2.67, 4 at 2.90 and 4 at 2.94 Å)"}, "lowest_mixture_of_other_formulas": [{"formula": "Ga", "share_of_atoms": 0.889}, {"formula": "Zn", "share_of_atoms": 0.111}], "energy_above_that_mixture_meV_per_atom": 149}, "notes_on_the_results": {"notes": ["DFT reaches this structure both by itself and after a learned potential has taken the relaxation's first steps. No distortion of lower symmetry was looked for, except any that an order of spins or orbitals brings, so the crystal may be unstable against one.", "The crystal's relaxation moved far from the starting structure.", "Another structure of this formula, one from Alexandria in space group I4/mmm too but with its atoms arranged differently, lies 10 meV per atom below the crystal. That structure has a formation energy of 0.139 eV per atom and 17.4 Å³ per atom, and is listed with 9 atoms in its primitive cell. On its own mesh of k-points, that structure's gap is zero in r²SCAN.", "No moments survive from a start with parallel spins."]}, "run_times": {"relaxation_and_ground_state": ["The learned potential PET-MAD, first guess at the structure, which DFT may not use (9 atoms): 10 s on 4 vCPUs (Intel Xeon).", "r²SCAN single point, 7 runs (9 atoms): from 6 s (192 k-points, light settings) to 27 s (648 k-points) on 4 vCPUs (Intel Xeon), summing to 87 s.", "r²SCAN relaxation, 5 runs (9 atoms): from 6 s (375 k-points, 2 steps) to 32 s (648 k-points, 18 steps) on 16 vCPUs (AMD EPYC), summing to 65 s.", "r²SCAN relaxation (9 atoms, 81 k-points, 5 steps): 7 s on 4 vCPUs (Intel Xeon).", "r²SCAN single point with band energies (9 atoms, 375 k-points, bands at 176 k-points): 6 s on 16 vCPUs (AMD EPYC).", "Together these used 26 vCPU-minutes."]}}